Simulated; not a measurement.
{"formula": "MnSi", "space_group": "P2_13", "property": "core-level shift in X-ray photoemission", "of": {"line": "Si 2p", "reference": "silicon, in space group 227"}, "method": {"name": "r²SCAN without spin–orbit coupling, with a core electron lifted to the Fermi level on one atom in a supercell of 32 atoms, and the valence electrons relaxed (ΔSCF). Our own script subtracts the reference crystal's result", "program": "VASP 6.6.1, with our DFT code and pydefect 0.10.1 for a charged supercell's images", "known_error": "Our only tests on magnets were ten lines of Fe, Co, Ni, NiO, Co₃Sn₂S₂, CuBi₂O₄ and VN (to which r²SCAN gives moments), of which divalent Cu's lay 1.5 eV below the measured one, and the others from 0.7 below to 0.4 above, while in ionic oxides without moments most lines were about 1 eV too high."}, "notes": ["The reference is counted from its valence band's top, so the shift is higher than it would be from its Fermi level, by up to its gap. The reference's hole is corrected for its periodic images, and that is subtracted with it.", "A positive shift is a higher binding energy than the reference's. The initial-state part is from the level's depth in the ground state, and the screening part is positive where the hole is screened less well than in the reference. Satellites, vibrations and surfaces are left out.", "The level's depth is from the crystal's own cell, and the screening part from two runs of the supercell with the same settings, with the hole and without. There the hole's atom is a species of its own, and the others may have softer PAW files.", "The reference was calculated at its measured structure.", "The remaining notes are on the crystal's structure and ground state.", "r²SCAN can give a metal moments that are too large, or that the real one lacks, and can choose the wrong order."], "values": {"binding_energy_from_the_fermi_level_eV": 99.19, "binding_energy_shift_eV": 0.4, "initial_state_part_eV": 0.6, "screening_part_eV": -0.19, "counted_from": "the Fermi level", "reference_counted_from": "the valence band's top"}, "structure": {"cell": {"a": 4.557}, "sites": [["Mn", "4a", 0.1109, 0.1109, 0.1109], ["Si", "4a", 0.4047, 0.4047, 0.4047]], "relaxed_in": "r²SCAN", "starting_structure": "a measured one from the Crystallography Open Database"}, "ground_state": {"method": "r²SCAN", "program": "our DFT code", "energy_above_hull_meV_per_atom": 0, "magnetic_order": "ferromagnetic"}, "notes_on_the_results": {"notes": ["The spins were started in the crystal's ferromagnetic order. The reference, silicon, is calculated with no moments allowed, so any shift includes what the moments themselves do."]}, "run_times": {"this_property": ["Our DFT code, r²SCAN DFPT permittivity and Born charges with their ground state (2 atoms, 9×9×9 k-mesh, 9×9×9 k-mesh for the density and further k-points of its own for the field's response): 3 s on 4 vCPUs (AMD EPYC).", "pydefect, image-charge correction: 2 s on 4 vCPUs (AMD EPYC).", "Its runs, timed or not, include those on its reference."]}}